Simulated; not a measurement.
{"formula": "VPd5", "space_group": "Amm2", "property": "magnetocrystalline anisotropy and orbital moments", "method": {"name": "r²SCAN with spin–orbit coupling, in the projected form, by second variation, summed by tetrahedra", "program": "dft", "known_error": "On 20 ferromagnetic metals in our tests, given their measured structures and orders, it had the measured easy direction for 16 and the anisotropy constant within a factor of two for 10, but another order can reverse its sign. r²SCAN has no unique form for spins that can tilt. On 60 random magnets with small cells, in the DFT code but with smearing, older PAW data and coarser k-meshes, the spin–orbit part in its multicollinear form, which we trust less, differed from the projected form's by a median of 21%, and had the other sign for 6. In the projected form, second variation came within 10% of self-consistent runs for 56 of the 58 of those that had both."}, "notes": ["The anisotropy is for 0 K, and includes the dipolar energy. We haven't tested the orbital moments against measurements.", "The remaining notes are on the crystal's structure and ground state.", "r²SCAN can give a metal moments that are too large, or that the real one lacks, and can choose the wrong order."], "values": {"anisotropy_constant_MJ_per_m3": 0.24, "anisotropy_energy_meV_per_magnetic_atom": 0.13, "easy_axis": "[0 1 −0.07]", "hard_axis": "[0 1 0.58]", "direction_is_clear_of_the_k_point_error": true, "orbital_moments_μB": {"spins along [0 1 −0.07]": {"V": 0.033}, "spins along a": {"V": 0.025}}}, "structure": {"cell": {"a": 4.468, "b": 2.787, "c": 14.167}, "sites": [["V", "2a", 0, 0, 0], ["Pd", "2a", 0, 0, 0.3375], ["Pd", "2a", 0, 0, 0.6584], ["Pd", "2b", 0.5, 0, 0.1081], ["Pd", "2b", 0.5, 0, 0.444], ["Pd", "2b", 0.5, 0, 0.7758]], "relaxed_in": "r²SCAN", "starting_structure": "a calculated one from the Alexandria database"}, "ground_state": {"method": "r²SCAN", "program": "dft", "energy_above_hull_meV_per_atom": 42, "magnetic_order": "antiferromagnetic"}, "notes_on_the_results": {"notes": ["In the calculated order, spins are opposed in all of the V–V pairs at 2.79 Å. The real crystal's pattern can be another.", "Spin–orbit coupling is added to the collinear state by second variation. In r²SCAN the spin moments within atomic spheres are V ±1.48 μB.", "The easiest direction is [0 1 −0.07]. Spins along a cost 0.135 meV per magnetic atom more, and along [0 1 0.58], the hardest, 0.339. The barrier between the first two is K = 0.245 MJ/m³, to within about 0.043 from the k-points and how they are summed. The order has less symmetry than the crystal, and this is for the domain whose spins are reversed by the shortest step along [0 1 −1] and kept by that along [011].", "In meV per magnetic atom, the energy along a less that along [0 1 −0.07] is made of +0.193 from spin–orbit coupling in second variation with smearing, −0.043 from removing the smearing and −0.015 from the dipolar fields between the atoms (without a sample's shape). Half the change in each element's spin–orbit energy is V −0.029, Pd +0.214. That splits what two elements cause together equally between them, and would add up to the first part if second order were exact.", "Orbital moments are means over a site's atoms, projected on orthogonalised (Löwdin) atomic orbitals, in second variation, and positive where parallel to the atom's spin.", "The dipolar part is summed over the spin density of the run without spin–orbit coupling. It leaves out each atom's field on itself, taking an atom to be all the points that lie nearest to it.", "In its projected form, r²SCAN sees the spin density only along the direction that is being tested, so a tilt of the spins away from that direction has no exchange field.", "The finest k-mesh has 1,960 points. The directions' energies are summed on it by tetrahedra, which have no smearing but converge more slowly with the k-mesh. The density, the spin and orbital moments and the elements' shares have a Gaussian smearing of 0.1 eV. The PAW data and the cutoff, of 429 eV, are the defaults of the DFT code.", "The remaining notes are on the crystal's structure and ground state.", "The crystal lies 42 meV per atom above another structure of this formula, one from Alexandria in space group Cmmm."]}, "run_times": {"this_property": ["r²SCAN single point (12 atoms, 245 k-points, spin-polarised): 88 s on 8 vCPUs (Intel Xeon).", "NumPy and SciPy, dipolar sum over the spin density: 7 s on 8 vCPUs (Intel Xeon).", "r²SCAN single point with force-theorem magnetic anisotropy, continued from the converged state (12 atoms, 245 k-points, 1,960-point k-mesh for the non-self-consistent bands, spin-polarised): 15 min on 8 vCPUs (Intel Xeon).", "Together these used 2.2 vCPU-hours."]}}